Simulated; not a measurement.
{"material": "amorphous Mg₀.₉La₀.₁O₁.₀₅ on Ge", "family": "amorphous insulators on silicon, germanium and other cubic channels", "design": {"channel": "Ge", "host": "Mg", "guest": "La", "share": 0.1, "nitrogen": 0}, "what": "one cell of amorphous Mg₀.₉La₀.₁O₁.₀₅", "formula": "La6Mg55O64", "method": "Quenched from the melt with the learned potential PET-MAD, which also gave the vibrations, and relaxed with its cell in r²SCAN (our DFT code). The gap with vibrations is from one snapshot, so its difference from the gap at rest is noisy. A gap is at Γ. It passes over one filled level for every 20 anions, and up to as many empty ones that are spread over fewer than ten atoms. The optical permittivity is from r²SCAN in VASP.", "check_against_measurements": {"summary": "This method failed its check, against internal photoemission from one group on 12 channels and photoemission from seven groups on silicon. Between channels, a change in the insulator's conduction edge over the channel's valence edge was 0.68 eV off (root mean square), where 0.5 was allowed and predicting no change gives 0.70. A change of insulator was 0.69 eV off for electrons, against 0.64, and 0.87 for holes, against 0.92. Without silica, both were about twice as far off as predicting no change. Against internal photoemission, the conduction edges of insulators other than silica lay 0.5 eV too low on silicon, on average, and 0.5 eV too high on germanium. Barriers for holes were 0.7 eV too high on average, and Al₂O₃'s and HfO₂'s on silicon 0.9 to 2.3 eV too high. Nine of the alloy channels weren't compared, SiGe among them. The channel's gap, which the barrier for electrons subtracts, is unchecked, as are the density, the permittivity and the bonds.", "properties": {}}, "caveats": ["By our own rule, a cell is partly crystallised if its cations' strongest Bragg peak is over half a perfect crystal's. Glassy ones have 0.15 to 0.4 of it, and some lie between.", "The hybrid's gaps of these glasses can miss those of real films by about 2 eV either way. Silica's is 9.9 eV against a measured 8.9 (Afanas'ev and Stesmans, 2000)."], "quench_ps": 14.4, "partly_crystallised": false, "density_g_cm3": 3.404, "optical_permittivity_zz": 3.033, "gap_ev": {"r2scan": 3.481, "hse06": 4.415, "dielectric_dependent_pbe0": 5.871, "dielectric_dependent_pbe0_with_vibrations": 5.66}, "cations": {"La": {"anions_around": 6.667, "median_bond_angstrom": 2.478}, "Mg": {"anions_around": 4.418, "median_bond_angstrom": 2.006}}, "largest_force_left_ev_angstrom": 0.025, "structure_from_learned_potential": {"lattice_angstrom": [[11.558, 0.0, 0.0], [0.0, 11.558, 0.0], [0.0, 0.0, 11.558]], "sites_fractional": [["Mg", 0.6338, 0.6753, 0.9388], ["O", 0.3331, 0.0678, 0.3728], ["O", 0.2617, 0.2055, 0.1268], ["O", 0.773, 0.345, 0.1537], ["Mg", 0.8753, 0.6016, 0.998], ["La", 0.7814, 0.7336, 0.2911], ["O", 0.5052, 0.1184, 0.7689], ["Mg", 0.1941, 0.814, 0.2161], ["Mg", 0.4842, 0.4411, 0.9753], ["Mg", 0.9536, 0.3663, 0.106], ["Mg", 0.2397, 0.8668, 0.732], ["O", 0.3476, 0.2503, 0.8849], ["O", 0.758, 0.909, 0.4265], ["O", 0.3783, 0.5918, 0.3671], ["Mg", 0.5077, 0.9334, 0.1209], ["Mg", 0.8067, 0.0645, 0.48], ["Mg", 0.4296, 0.2094, 0.0527], ["O", 0.2605, 0.38, 0.3598], ["Mg", 0.1614, 0.7402, 0.9689], ["Mg", 0.7084, 0.5041, 0.1711], ["O", 0.6729, 0.9577, 0.8902], ["Mg", 0.7212, 0.9956, 0.2792], ["O", 0.9882, 0.2416, 0.248], ["O", 0.3449, 0.9065, 0.1746], ["O", 0.5614, 0.2871, 0.9669], ["Mg", 0.8898, 0.8317, 0.5302], ["O", 0.3769, 0.4575, 0.1077], ["Mg", 0.041, 0.1346, 0.1285], ["O", 0.5488, 0.7064, 0.7937], ["O", 0.0086, 0.2358, 0.9946], ["Mg", 0.0295, 0.6175, 0.1678], ["O", 0.2852, 0.3736, 0.6161], ["O", 0.2663, 0.6225, 0.9134], ["Mg", 0.3483, 0.4656, 0.488], ["O", 0.7589, 0.2042, 0.8873], ["O", 0.8025, 0.7325, 0.9238], ["O", 0.6699, 0.6892, 0.5119], ["O", 0.2005, 0.061, 0.9157], ["O", 0.856, 0.587, 0.1644], ["Mg", 0.5858, 0.0907, 0.6273], ["Mg", 0.361, 0.0798, 0.8484], ["O", 0.8235, 0.819, 0.6825], ["O", 0.4596, 0.0506, 0.0072], ["Mg", 0.1231, 0.6735, 0.6336], ["Mg", 0.9267, 0.805, 0.8109], ["Mg", 0.2987, 0.9437, 0.0058], ["Mg", 0.2572, 0.0636, 0.224], ["La", 0.7897, 0.52, 0.5034], ["La", 0.4472, 0.647, 0.1727], ["Mg", 0.7404, 0.8654, 0.0158], ["O", 0.7645, 0.1484, 0.3347], ["O", 0.3625, 0.9006, 0.8443], ["Mg", 0.528, 0.8853, 0.8031], ["Mg", 0.3827, 0.6462, 0.7915], ["O", 0.2303, 0.8284, 0.3844], ["O", 0.8961, 0.6753, 0.4428], ["La", 0.0315, 0.0953, 0.6757], ["O", 0.9532, 0.4044, 0.4234], ["O", 0.112, 0.2164, 0.4794], ["Mg", 0.7651, 0.2525, 0.7238], ["Mg", 0.7256, 0.3472, 0.9813], ["O", 0.2093, 0.005, 0.6234], ["O", 0.7626, 0.1076, 0.6353], ["O", 0.5547, 0.982, 0.2765], ["O", 0.1652, 0.5891, 0.4739], ["Mg", 0.6547, 0.2694, 0.2537], ["Mg", 0.2774, 0.3714, 0.7892], ["O", 0.0558, 0.8033, 0.556], ["Mg", 0.3441, 0.3312, 0.2231], ["Mg", 0.4895, 0.1222, 0.3415], ["O", 0.6996, 0.3691, 0.391], ["O", 0.62, 0.3259, 0.6818], ["O", 0.147, 0.873, 0.0607], ["Mg", 0.1919, 0.2289, 0.9589], ["Mg", 0.0275, 0.1207, 0.3677], ["O", 0.2313, 0.6503, 0.1715], ["Mg", 0.5848, 0.3305, 0.5128], ["O", 0.0978, 0.8155, 0.825], ["Mg", 0.3158, 0.7179, 0.4825], ["Mg", 0.3896, 0.9054, 0.3455], ["O", 0.9281, 0.9953, 0.8178], ["Mg", 0.1125, 0.5596, 0.8619], ["Mg", 0.6072, 0.1125, 0.9134], ["Mg", 0.2256, 0.5451, 0.3093], ["O", 0.0956, 0.0217, 0.2506], ["Mg", 0.7605, 0.9664, 0.7401], ["O", 0.9545, 0.0141, 0.0483], ["Mg", 0.6868, 0.7195, 0.6832], ["La", 0.0767, 0.3969, 0.5835], ["O", 0.1586, 0.4078, 0.9151], ["Mg", 0.0066, 0.3329, 0.8558], ["O", 0.2879, 0.7142, 0.6583], ["Mg", 0.0682, 0.9588, 0.9317], ["O", 0.9056, 0.3446, 0.7047], ["O", 0.6172, 0.6017, 0.2763], ["O", 0.6257, 0.5255, 0.0209], ["O", 0.9717, 0.0163, 0.4884], ["Mg", 0.0596, 0.7111, 0.4118], ["Mg", 0.5354, 0.6238, 0.4304], ["O", 0.1224, 0.256, 0.7441], ["Mg", 0.1371, 0.9291, 0.4833], ["O", 0.5143, 0.4856, 0.5336], ["O", 0.8015, 0.8934, 0.1729], ["O", 0.4679, 0.7907, 0.4363], ["O", 0.4416, 0.4654, 0.808], ["Mg", 0.8845, 0.1127, 0.9404], ["O", 0.0939, 0.4596, 0.188], ["O", 0.8776, 0.4422, 0.9339], ["O", 0.6025, 0.9201, 0.6506], ["La", 0.3005, 0.1772, 0.5422], ["O", 0.5126, 0.1778, 0.4987], ["O", 0.5818, 0.7871, 0.0652], ["Mg", 0.8692, 0.4981, 0.7705], ["Mg", 0.2185, 0.509, 0.0542], ["Mg", 0.0925, 0.3503, 0.323], ["O", 0.0411, 0.6268, 0.9985], ["O", 0.0254, 0.5623, 0.7203], ["Mg", 0.5716, 0.4921, 0.6964], ["Mg", 0.6111, 0.8503, 0.498], ["Mg", 0.8504, 0.3034, 0.33], ["Mg", 0.9834, 0.9059, 0.1687], ["O", 0.4923, 0.2433, 0.2235], ["Mg", 0.4994, 0.2867, 0.8008], ["O", 0.732, 0.5547, 0.7019], ["O", 0.0225, 0.7634, 0.2537]]}, "structure_after_r2scan": {"lattice_angstrom": [[11.29, -0.062, 0.069], [-0.062, 12.019, 0.077], [0.069, 0.077, 11.484]], "sites_fractional": [["Mg", 0.6284, 0.6869, 0.9493], ["O", 0.3266, 0.0671, 0.3776], ["O", 0.2592, 0.209, 0.1305], ["O", 0.7756, 0.346, 0.1503], ["Mg", 0.8749, 0.5979, 0.9914], ["La", 0.7831, 0.737, 0.2734], ["O", 0.5089, 0.1247, 0.7715], ["Mg", 0.1946, 0.8114, 0.2139], ["Mg", 0.4834, 0.447, 0.9776], ["Mg", 0.9586, 0.3645, 0.1088], ["Mg", 0.2399, 0.8663, 0.7308], ["O", 0.3516, 0.2498, 0.8875], ["O", 0.7611, 0.9058, 0.4258], ["O", 0.3799, 0.5919, 0.3744], ["Mg", 0.5078, 0.9362, 0.127], ["Mg", 0.812, 0.0548, 0.4783], ["Mg", 0.4345, 0.2116, 0.054], ["O", 0.2614, 0.3876, 0.3593], ["Mg", 0.1593, 0.7387, 0.9645], ["Mg", 0.7075, 0.5004, 0.1729], ["O", 0.6698, 0.9515, 0.8856], ["Mg", 0.7216, 0.9945, 0.2811], ["O", 0.9928, 0.2425, 0.2476], ["O", 0.3402, 0.9136, 0.1766], ["O", 0.566, 0.302, 0.9723], ["Mg", 0.8632, 0.8018, 0.5305], ["O", 0.3728, 0.4585, 0.112], ["Mg", 0.0423, 0.1367, 0.1259], ["O", 0.5472, 0.7135, 0.8003], ["O", 0.0068, 0.2392, 0.9935], ["Mg", 0.0292, 0.6178, 0.1672], ["O", 0.2961, 0.3714, 0.6122], ["O", 0.2711, 0.6251, 0.915], ["Mg", 0.3627, 0.4601, 0.4824], ["O", 0.7578, 0.1949, 0.8867], ["O", 0.803, 0.7347, 0.9307], ["O", 0.6708, 0.6997, 0.5209], ["O", 0.2022, 0.0648, 0.9313], ["O", 0.8535, 0.587, 0.1593], ["Mg", 0.585, 0.0942, 0.6262], ["Mg", 0.3617, 0.0829, 0.8538], ["O", 0.8118, 0.8168, 0.6889], ["O", 0.4669, 0.0566, 0.0134], ["Mg", 0.1148, 0.6747, 0.6297], ["Mg", 0.9234, 0.8112, 0.8106], ["Mg", 0.2961, 0.9428, 0.008], ["Mg", 0.2601, 0.0653, 0.2216], ["La", 0.778, 0.5194, 0.4852], ["La", 0.4536, 0.6395, 0.1758], ["Mg", 0.741, 0.8695, 0.0138], ["O", 0.7632, 0.144, 0.3354], ["O", 0.3604, 0.9094, 0.8459], ["Mg", 0.5253, 0.8829, 0.7984], ["Mg", 0.3849, 0.6425, 0.7882], ["O", 0.22, 0.828, 0.3868], ["O", 0.8902, 0.6676, 0.4291], ["La", 0.0257, 0.1057, 0.6706], ["O", 0.9518, 0.4024, 0.4249], ["O", 0.1155, 0.2255, 0.4774], ["Mg", 0.7678, 0.2464, 0.7217], ["Mg", 0.7376, 0.3315, 0.9804], ["O", 0.2026, 0.0032, 0.627], ["O", 0.768, 0.1068, 0.633], ["O", 0.551, 0.9849, 0.283], ["O", 0.1566, 0.5959, 0.4721], ["Mg", 0.6569, 0.2656, 0.2503], ["Mg", 0.2823, 0.3666, 0.7875], ["O", 0.0374, 0.7991, 0.5542], ["Mg", 0.3417, 0.3318, 0.2215], ["Mg", 0.4876, 0.1217, 0.3442], ["O", 0.6993, 0.3606, 0.3856], ["O", 0.6242, 0.3225, 0.6816], ["O", 0.1434, 0.8664, 0.0575], ["Mg", 0.1941, 0.2292, 0.9608], ["Mg", 0.0417, 0.1251, 0.3653], ["O", 0.2299, 0.6511, 0.1769], ["Mg", 0.5875, 0.3254, 0.5126], ["O", 0.0959, 0.8169, 0.8249], ["Mg", 0.3099, 0.7155, 0.4788], ["Mg", 0.3836, 0.9085, 0.3499], ["O", 0.929, 0.9956, 0.8131], ["Mg", 0.1195, 0.5566, 0.8593], ["Mg", 0.6094, 0.0998, 0.911], ["Mg", 0.224, 0.5458, 0.3135], ["O", 0.0946, 0.0256, 0.2455], ["Mg", 0.7572, 0.9643, 0.7338], ["O", 0.9581, 0.0188, 0.0449], ["Mg", 0.6864, 0.7056, 0.6915], ["La", 0.0837, 0.3997, 0.5795], ["O", 0.163, 0.4098, 0.9129], ["Mg", 0.0134, 0.334, 0.854], ["O", 0.2849, 0.716, 0.6579], ["Mg", 0.0704, 0.9582, 0.9289], ["O", 0.9118, 0.3369, 0.7063], ["O", 0.6281, 0.5968, 0.2904], ["O", 0.6039, 0.5491, 0.0392], ["O", 0.9814, 0.029, 0.4877], ["Mg", 0.0565, 0.7183, 0.4062], ["Mg", 0.537, 0.6327, 0.4374], ["O", 0.1333, 0.2542, 0.7442], ["Mg", 0.1254, 0.9258, 0.4909], ["O", 0.5311, 0.4836, 0.5279], ["O", 0.8009, 0.9014, 0.169], ["O", 0.4649, 0.7908, 0.4323], ["O", 0.4441, 0.4655, 0.8071], ["Mg", 0.891, 0.1122, 0.9349], ["O", 0.091, 0.4614, 0.1875], ["O", 0.8726, 0.441, 0.9293], ["O", 0.5931, 0.9328, 0.6452], ["La", 0.2983, 0.1757, 0.5491], ["O", 0.5096, 0.1809, 0.5002], ["O", 0.5817, 0.793, 0.0773], ["Mg", 0.8699, 0.4869, 0.763], ["Mg", 0.2163, 0.5124, 0.0558], ["Mg", 0.0932, 0.3522, 0.3217], ["O", 0.0447, 0.6197, 0.9958], ["O", 0.0295, 0.5545, 0.7181], ["Mg", 0.5755, 0.479, 0.6935], ["Mg", 0.6072, 0.8522, 0.5009], ["Mg", 0.8531, 0.294, 0.3383], ["Mg", 0.9877, 0.9119, 0.1651], ["O", 0.4903, 0.241, 0.2253], ["Mg", 0.5071, 0.2851, 0.8088], ["O", 0.7338, 0.5486, 0.6954], ["O", 0.0155, 0.7657, 0.2453]]}, "run_times": ["r²SCAN and HSE06 on the channel's crystal in our DFT code (8 atoms): 44 s on 16 vCPUs (Intel Xeon).", "melt, quench and vibrations of the glass with PET-MAD, 6 runs (125 atoms): 1,093 to 1,283 s each on 4 vCPUs (Intel Xeon).", "r²SCAN relaxation of the glass in our DFT code, 6 runs (125 atoms): 181 to 916 s each on 16 vCPUs (AMD EPYC, Intel Xeon).", "levels of the glass in our DFT code, once with HSE06 and twice with dielectric-dependent PBE0, 6 runs (125 atoms): 374 to 967 s each on 16 vCPUs (AMD EPYC, Intel Xeon).", "melt and quench of the insulator on the channel with PET-MAD, 10 runs (258 atoms): 1,084 to 1,801 s each on 16 vCPUs (AMD EPYC).", "r²SCAN relaxation of the stack in our DFT code, 10 runs (258 atoms): 306 to 829 s each on 16 vCPUs (Intel Xeon)."]}